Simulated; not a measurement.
{"material": "amorphous B₅₂N₂₁H₁₇Si₁₀ at 1.729 g/cm³", "nominal_atomic_percent": {"B": 52.0, "H": 17.0, "N": 21.0, "Si": 10.0}, "how_its_cells_were_made": "Learned potentials (NEPs) cooled 6 melts of about 114 atoms (starting temperature 2800 to 3200 K) at 24 to 110 K/ps, at the stated density. Of several coolings of each, the amorphous one of lowest energy was annealed by the learned potential PET-MAD. The amorphous ones were 6 from NEP89. VASP, in r²SCAN+rVV10 without spin, then relaxed each glass's atoms at 0 K. Springs hindered gas molecules from forming while it was hot. The density is an input. So fast a quench leaves far more dangling bonds than a real film has, and the composition may really crystallise or unmix.", "cell": "Number 6 of 6. One cell's values scatter about the glass's.", "atoms_in_the_cell": {"B": 59, "H": 19, "N": 24, "Si": 11}, "structure": {"method": "A learned potential's quench, last relaxed in r²SCAN+rVV10 by our DFT code.", "cubic_cell_side_angstrom": 10.774, "positions_angstrom": {"B": [[3.13, 7.92, 4.56], [10.59, 2.29, 9.58], [4.63, 9.12, 10.23], [1.98, 5.69, 7.63], [0.26, 7.1, 4.88], [0.81, 8.12, 6.26], [2.35, 7.6, 0.33], [8.13, 6.87, 5.43], [9.64, 6.11, 5.11], [6.22, 1.63, 3.29], [1.99, 6.93, 5.53], [6.21, 9.11, 5.33], [7.81, 8.67, 5.84], [2.54, 9.61, 4.48], [7.06, 2.06, 5.66], [4.13, 1.14, 6.91], [6.61, 6.3, 6.34], [1.9, 10.11, 9.81], [1.78, 3.3, 3.2], [3.29, 9.29, 9.01], [5.71, 4.6, 0.23], [5.93, 5.27, 2.64], [2.99, 1.35, 2.06], [6.26, 8.22, 6.81], [4.72, 0.51, 2.22], [6.32, 3.13, 10.46], [2.14, 8.58, 3.15], [1.4, 2.64, 0.68], [2.44, 10.36, 0.72], [3.39, 2.24, 4.79], [1.8, 3.48, 9.08], [1.34, 9.04, 0.34], [6.06, 2.07, 8.1], [0.16, 3.97, 4.88], [3.19, 9.53, 7.37], [4.08, 9.87, 1.02], [7.08, 8.0, 4.23], [2.66, 8.84, 1.57], [4.3, 1.25, 9.57], [10.75, 3.25, 7.29], [0.45, 8.11, 3.47], [3.56, 7.76, 9.81], [4.08, 4.47, 3.96], [1.88, 8.34, 9.57], [1.16, 9.79, 5.6], [4.62, 1.52, 1.03], [10.57, 8.87, 4.95], [3.99, 8.02, 0.75], [1.76, 6.96, 3.8], [0.91, 9.73, 3.84], [7.75, 7.39, 6.99], [8.82, 3.8, 5.89], [3.66, 3.48, 10.72], [3.59, 10.59, 10.17], [9.39, 2.02, 0.23], [2.52, 8.73, 6.03], [9.12, 9.63, 5.46], [7.31, 3.72, 3.87], [6.82, 6.25, 4.57]], "H": [[0.55, 10.69, 3.23], [5.7, 8.64, 7.77], [8.37, 4.21, 1.22], [4.84, 4.47, 4.88], [9.14, 9.29, 1.25], [3.17, 0.07, 7.14], [1.93, 6.51, 0.67], [7.42, 8.33, 3.13], [10.48, 7.77, 2.42], [5.77, 9.15, 9.9], [1.18, 0.08, 9.22], [6.28, 5.31, 6.93], [9.14, 0.06, 5.46], [3.97, 6.81, 9.2], [3.52, 4.52, 8.42], [1.93, 6.0, 3.13], [7.06, 6.14, 1.03], [2.01, 0.44, 1.51], [0.97, 0.03, 6.21]], "N": [[2.42, 5.71, 6.31], [9.29, 3.27, 7.18], [4.71, 1.52, 8.24], [7.71, 3.24, 5.18], [7.07, 1.69, 7.07], [9.69, 4.71, 5.2], [6.75, 2.85, 9.07], [0.81, 3.47, 6.14], [4.73, 2.34, 10.64], [4.26, 4.74, 0.21], [2.13, 2.52, 1.98], [6.18, 5.66, 1.2], [0.57, 2.98, 8.61], [7.0, 2.71, 2.78], [6.91, 5.08, 3.65], [9.24, 1.81, 9.52], [0.55, 3.72, 3.58], [2.56, 4.33, 8.14], [2.28, 3.19, 10.4], [0.1, 2.21, 0.25], [6.29, 1.32, 4.67], [4.5, 5.27, 2.82], [3.47, 2.33, 6.19], [2.97, 3.54, 4.16]], "Si": [[0.77, 7.28, 8.23], [9.95, 6.51, 10.27], [4.36, 6.14, 1.29], [2.48, 3.87, 6.25], [3.54, 0.45, 3.88], [8.21, 2.42, 8.24], [8.94, 7.29, 8.5], [5.32, 0.1, 5.47], [7.74, 2.85, 1.15], [10.31, 8.45, 0.87], [5.17, 7.47, 4.97]]}}, "density": {"method": "It's an input.", "g_per_cm3": 1.73}, "pressure": {"method": "The static pressure at that density, in r²SCAN+rVV10 by our DFT code.", "known_error": "It was within 1.5 GPa of VASP's in 19 films. It depends on the quench, and isn't a prediction of a deposited film's stress.", "gpa": -2.3}, "thermal_conductivity": {"method": "Calculated by the harmonic theory of Allen and Feldman, in r²SCAN+rVV10 without spin, by our plane-wave PAW DFT code. That relaxed the cell's atoms again at its volume, to 0.003 eV/Å, and found its force constants by perturbation theory, at 500 eV and the k-point (¼, ¼, ¼). They were interpolated to 4×4×4 wavevectors, with the long-ranged forces of the Born charges. A mode's diffusivity sums its couplings to the others by the heat flux, and we gave that sum's delta function a Gaussian's standard deviation of 2.1 meV, which is four spacings of the lower half of the modes. The modes have Bose–Einstein statistics, and the structure is frozen at every temperature. Anharmonicity, the long free paths of sound waves, any electrons' heat and a film's interfaces are left out.", "known_error": "It failed its check, and can read far too low. For 17 films of silicon nitride, silicon and carbon at room temperature, it gave a median 0.7 of the measured value, and 0.4 to 1.0 for eight in ten. It told them apart no better than one constant does. Hydrogenated silicon came out at a third of the measured value, and a bulk diamond-like carbon at under a tenth. Three carbon films read 0.8 to 1.5 at room temperature, and 0.4 to 0.9 at 100 K.", "cautions": ["Some of these results are doubtful; see the notes after them."], "at_300_k_w_per_m_k": 0.738, "along_x_y_and_z_at_300_k_w_per_m_k": [0.695, 0.561, 0.959], "by_temperature_w_per_m_k": {"100 K": 0.306, "150 K": 0.455, "200 K": 0.573, "250 K": 0.666, "300 K": 0.738, "400 K": 0.84, "500 K": 0.905, "600 K": 0.947}, "notes_on_the_results": {"cautions": ["In this cell, halving or doubling the Gaussian changes the value at 100 K by 11%."]}}, "dielectric_response": {"method": "Perturbation theory in r²SCAN+rVV10 by our DFT code, on a shifted 2×2×2 mesh, with the ions' part from the harmonic modes at Γ. One soft mode can dominate that part in a cell.", "known_error": "These weren't checked against measurements, and defect levels in a quenched cell's gap can inflate them. In 16 cells the electronic constant was a median 7% above that of a method in VASP, and the static one 11%.", "electronic_dielectric_constant": 5.2, "static_dielectric_constant": 7.55, "mean_born_charges_e": {"B": 0.71, "H": -0.27, "N": -2.27, "Si": 1.63}}, "run_times": ["r²SCAN+rVV10 relaxation, perturbation theory with a field and Allen–Feldman sums in our DFT code (113 atoms): 701 s on 16 vCPUs (AMD EPYC)."]}